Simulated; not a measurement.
{"formula": "NbPdTe5", "space_group": "Pnma", "property": "Bader charges", "method": {"name": "r²SCAN+rVV10, with Bader's analysis of the density", "program": "our DFT code", "known_error": "In our tests on over 100 crystals, our DFT code's and VASP's mean charges of an element differed by 0.01 e in the median, and by about 0.3 e at most, in perchlorates, where our DFT code's match a calculation with all the electrons."}, "notes": ["Sites are numbered by element in the order of the structure's list, and are given only where an element's atoms differ by 0.05 e or more.", "A Bader charge is not an oxidation state: in a salt it's usually smaller, and in an alloy it also counts how the atoms share the space.", "Our own script averages the atoms' charges, and gives any maximum of the density on a bond between two like atoms of a non-metal or metalloid to those atoms.", "Electrons between the atoms, as in an electride, count as an atom's unless the density has a maximum there.", "The values leave out spin–orbit coupling."], "structure": {"cell": {"a": 15.628, "b": 3.751, "c": 13.169}, "sites": [["Pd", "4c", 0.0896, 0.25, 0.2432], ["Nb", "4c", 0.1602, 0.25, 0.7482], ["Te", "4c", 0.2358, 0.25, 0.3545], ["Te", "4c", 0.3245, 0.25, 0.6371], ["Te", "4c", 0.3434, 0.25, 0.0857], ["Te", "4c", 0.4409, 0.25, 0.3632], ["Te", "4c", 0.4939, 0.25, 0.8502]], "relaxed_in": "r²SCAN+rVV10", "starting_structure": "a calculated one from the Materials Project"}, "values": {"mean_charges_e": {"Pd": -0.2, "Nb": 1.29, "Te": -0.22}, "charges_of_unlike_sites_e": {"Te1": -0.32, "Te2": -0.06, "Te3": -0.35, "Te4": -0.31, "Te5": -0.04}, "mean_basin_volumes_Å3": {"Pd": 18.3, "Nb": 14.7, "Te": 32.0}}, "ground_state": {"method": "r²SCAN+rVV10", "program": "our DFT code", "energy_above_hull_meV_per_atom": 0, "magnetic_order": "none"}, "run_times": {"this_property": ["Our DFT code, r²SCAN+rVV10 single point with Bader charges (28 atoms, 120 k-points): 56 s on 16 vCPUs (AMD EPYC)."]}}